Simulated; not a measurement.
{"formula": "YPdZnGa2", "space_group": "I-4m2", "property": "plasma frequency and Fermi velocity", "method": {"name": "r²SCAN", "program": "The DFT code and BoltzTraP2 26.3.1", "known_error": "In our tests on 28 metals, its plasma frequencies missed the measured ones by 13% in the median and were mostly too high, most of all in the magnets Fe and FeSn, at 1.7 and 2.6 times the measured."}, "notes": ["BoltzTraP2 interpolated the bands from 525 irreducible k-points. The sums over the Fermi surface are at 300 K, without spin–orbit coupling. The plasma frequency is Drude's, unscreened. All electrons are taken to have one mean free path λ, which isn't calculated. Correlations that make electrons heavier are left out."], "structure": {"cell": {"a": 4.149, "c": 10.506}, "sites": [["Y", "2a", 0, 0, 0], ["Pd", "2c", 0, 0.5, 0.25], ["Zn", "2d", 0, 0.5, 0.75], ["Ga", "4e", 0, 0, 0.3842]], "relaxed_in": "r²SCAN", "starting_structure": "a calculated one from the Alexandria database"}, "values": {"plasma_frequency_eV": 5.71, "rms_fermi_velocity_1e5_m_per_s": 6.67, "resistivity_times_mean_free_path_1e-16_ohm_m2": 11.3, "lowest_plasma_frequency_eV": 5.5, "highest_plasma_frequency_eV": 6.09, "resistivity_times_mean_free_path_along_best_axis_1e-16_ohm_m2": 9.95, "resistivity_times_mean_free_path_along_worst_axis_1e-16_ohm_m2": 12.1}, "ground_state": {"method": "r²SCAN", "program": "dft", "energy_above_hull_meV_per_atom": 36, "magnetic_order": "none"}, "notes_on_the_results": {"notes": ["The plasma frequency is 5.50 eV in the ab plane and 6.09 along c, with a root mean square of 5.71. On their own k-mesh, these sums have 0.51 states per eV and atom at the Fermi level.", "The resistivity times λ is 12.1 × 10⁻¹⁶ Ω m² in the ab plane and 9.95 along c, with a harmonic mean of 11.3."]}, "run_times": {"this_property": ["r²SCAN single point with band energies, 4 runs (5 atoms, 512 k-points): from 14 s (bands at 89 k-points) to 29 s (bands at 320 k-points) on 4 vCPUs (AMD EPYC), summing to 91 s.", "r²SCAN single point with band energies (5 atoms, 512 k-points, bands at 525 k-points): 10 s on 16 vCPUs (AMD EPYC).", "BoltzTraP2, band interpolation and Boltzmann transport, 3 runs (5 atoms, 4 bands): from 8 s (89 irreducible k-points) to 15 s (525 irreducible k-points) on 4 vCPUs (AMD EPYC), summing to 31 s.", "Together these used 11 vCPU-minutes."]}}